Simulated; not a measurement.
{"formula": "Sr2Pt", "space_group": "Pnnm", "property": "optical response and colour of a metal", "method": {"name": "r²SCAN", "program": "dft", "known_error": "In our tests on 21 metals, its reflectance near 633 nm missed the measured one by 4 percentage points in the median, but by 19 to 28 in copper, TiN and AuAl₂, and in an earlier test by 38 in VN."}, "notes": ["The spectrum is that of independent particles, without local fields or spin–orbit coupling. The free electrons' damping isn't calculated, but taken as 0.1 eV. The transitions between bands are smeared by 0.1 eV, and their lifetimes, which would smooth peaks and dips, are left out.", "A reflectance is a flat surface's at normal incidence, and the colour is that of its mirror reflection in daylight. They and ε are means over polarisations. The film is free-standing and has that mean ε, and the sunlight is AM1.5G. The sphere is far smaller than the wavelength, and a value for a range is a mean over photon energy.", "The lowest plasmon is taken as the first energy at which ε₁ rises through zero with an ε₂ under 2, or under 5 if that zero is sharp. The strongest peak of energy loss can lie far higher."], "values": {"unscreened_plasma_energy_of_free_electrons_eV": 1.6, "least_unscreened_plasma_energy_over_polarisations_eV": 1.52, "polarisation_of_plasmon_and_onset": "along c", "lowest_plasmon_eV": 7.02, "interband_onset_eV": null, "reflectance_percent": {"450 nm": 34, "550 nm": 51, "633 nm": 59, "650 nm": 60}, "permittivity_at_633_nm": {"ε1": -6.1, "ε2": 9.7}, "interband_ε2": {"0.5 eV": 33, "0.75 eV": 28, "1 eV": 24, "1.25 eV": 20, "1.5 eV": 18, "2 eV": 8.9, "3 eV": 4.5, "5 eV": 2.6}, "plasmonic_quality_−ε1/ε2_at_633_nm": 0.63, "colour_CIELAB": {"L*": 76, "a*": 2, "b*": 18, "C*": 18}, "sunlight_absorbed_by_an_opaque_piece_percent": 50, "daylight_through_a_10_nm_film_percent": 50, "width_of_hyperbolic_range_eV": 0.0, "absorption_of_a_small_sphere_in_water_um2_per_um3": {"400 to 700 nm": 37, "700 to 1350 nm": 7.0}, "mean_interband_ε2_from_800_to_2500_nm": 24}, "structure": {"cell": {"a": 7.066, "b": 7.149, "c": 4.477}, "sites": [["Sr", "4g", 0.2764, 0.3221, 0], ["Pt", "2a", 0, 0, 0]], "relaxed_in": "r²SCAN", "starting_structure": "a calculated one from the Alexandria database"}, "ground_state": {"method": "r²SCAN", "program": "dft", "energy_above_hull_meV_per_atom": 12, "magnetic_order": "none"}, "notes_on_the_results": {"notes": ["The free electrons' plasma energy is 1.60 eV (1.5 along a, 1.5 along b and 1.7 along c). The plasmon is given for light polarised along c, where the crystal conducts best. That polarisation's ε₁ first rises through zero at 0.29 eV, but with an ε₂ of 45 that is too damped to count as a plasmon. The lowest zero that is sharp, or has little loss, is the plasmon at 7.02 eV. By axis, the lowest plasmons are: 6.13 eV (a zero at 0.19 eV is too damped) along a, 6.40 eV (a zero at 0.19 eV is too damped) along b and 7.02 eV (a zero at 0.29 eV is too damped) along c.", "For light polarised along c, the ε₂ of the transitions between bands is already over 1 at 0.3 eV, the lowest energy that is looked at, so no onset is given. A clear window, in which it stays under 1 just above the plasmon, is looked for only where the plasmon lies under 5 eV.", "At 633 nm, depending on the polarisation, it reflects 57% along a, 59% along b and 61% along c, a contrast of 4 points.", "Between 0.5 and 5 eV, a small sphere of it in water absorbs with its most prominent peak at 4.90 eV, where its cross-section for each volume is 112 μm² per μm³ and ε is −2.1 + 3.0i for the polarisation that absorbs most. The sphere's plasmon needs ε₁ near −3.5 and a small ε₂.", "From 2.45 eV to 3.23 eV, ε₁ is negative for one polarisation and positive for another, and that is the widest of several such stretches. But to count as hyperbolic it has to be larger in size than ε₂ in both, and no such range is 0.05 eV wide. Within that stretch it comes nearest at 2.72 eV, where ε is −1.7 + 4.7i along a, −1.9 + 4.5i along b and 1.5 + 4.8i along c.", "The remaining notes are on the crystal's structure and ground state.", "The crystal lies 12 meV per atom above another structure of this formula, one from Alexandria in space group Fm-3m."]}, "run_times": {"this_property": ["r²SCAN single point with independent-particle optics (6 atoms, 240 k-points, 60-point k-mesh for the optics, 129 bands, k·p interpolation between the k-points): 59 s on 4 vCPUs (AMD EPYC)."]}}